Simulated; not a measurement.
{"formula": "Zr5Al2Sb", "space_group": "I4/mcm", "property": "Bader charges", "method": {"name": "r²SCAN, with Bader's analysis of the density", "program": "our DFT code", "known_error": "In our tests on over 100 crystals, our DFT code's and VASP's mean charges of an element differed by 0.01 e in the median, and by about 0.3 e at most, in perchlorates, where our DFT code's match a calculation with all the electrons."}, "notes": ["A Bader charge is not an oxidation state: in a salt it's usually smaller, and in an alloy it also counts how the atoms share the space.", "Our own script averages the atoms' charges, and gives any maximum of the density on a bond between two like atoms of a non-metal or metalloid to those atoms.", "Electrons between the atoms, as in an electride, count as an atom's unless the density has a maximum there.", "The values leave out spin–orbit coupling."], "structure": {"cell": {"a": 7.342, "c": 12.586}, "sites": [["Zr", "4c", 0, 0, 0], ["Zr", "16l", 0.1604, 0.6604, 0.1514], ["Al", "8h", 0.3684, 0.8684, 0], ["Sb", "4a", 0, 0, 0.25]], "relaxed_in": "r²SCAN", "starting_structure": "a calculated one from the Alexandria database"}, "values": {"mean_charges_e": {"Zr": 0.87, "Al": -1.24, "Sb": -1.83}, "mean_basin_volumes_Å3": {"Zr": 18.7, "Al": 22.4, "Sb": 31.0}, "electrons_outside_the_atoms_per_formula_unit": 0.03}, "ground_state": {"method": "r²SCAN", "program": "our DFT code", "energy_above_hull_meV_per_atom": 43, "magnetic_order": "none"}, "notes_on_the_results": {"notes": ["The density has maxima away from the nuclei, whose 0.03 electrons per formula unit belong to no atom."]}, "run_times": {"this_property": ["Our DFT code, r²SCAN single point with Bader charges (16 atoms, 245 k-points): 43 s on 4 vCPUs (AMD EPYC)."]}}